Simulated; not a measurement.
{"step": "Rh(hfac)(CO)2* → Rh(CF3C(O)CC(CF3)O)(CO)2* + H*", "abbreviations": {"hfac": "hexafluoroacetylacetonate, C5HO2F6"}, "face": "Rh(100)", "about": "Part of a network of reactions for the thermal atomic layer deposition of Rh on itself. The slab was cut from the crystal at rev-vdW-DF2's lattice (a = 3.811 Å), and is 7.6 Å thick, with its lowest 60% of atoms held. In rev-vdW-DF2 its surface energy is 14% above that of the lowest face that was tried, (111). In rev-vdW-DF2's tests of this slab with Cl, CO and an adatom, a finer k-mesh than the energies' moved an energy of adsorption by up to 0.01 eV (0.6%), a wider cell (where the site was the same) by 0.007 eV (0.4%), and more held layers by 0.02 eV (1.1%), where the percentages are of those energies' mean size.", "method": "Plane-wave PAW DFT in our DFT code. rev-vdW-DF2 made the structures and vibrations, from starts that learned potentials proposed, and r²SCAN+rVV10, optB88-vdW and RPBE are single points on those structures. optB88-vdW is close kin to rev-vdW-DF2, so their agreement shows little, and RPBE has no dispersion, so it binds large fragments too weakly. A star marks what is adsorbed. Each fragment is alone in its cell on a clean face, where a film that grows is crowded and rough. Energies are electronic, with no zero-point energy unless they say so. The slab is Rh125, with its lowest 75 atoms held, in a cell of 1.82 nm² by 25 Å, with a dipole correction. Its k-mesh is 2×2 shifted for structures and 3×3 shifted for energies, which are extrapolated from a Gaussian smearing of 0.2 eV. Each energy had a search for lower electronic states. rev-vdW-DF2's also tested for a magnet, and the other methods have spin only where it found one. Wavenumbers are with the slab held still, so by the reduced mass the stretch of a bond to one of its atoms is too low, by up to about half where that atom is much the lighter. Reactants and products are each at their lowest found, and apart, from runs that aren't among those timed here. For a metal complex that any cycle doses, a whole silane, H2, O2, O3 and N2O, that is only among the forms in which it lands from the gas. Free molecules and solids were relaxed in rev-vdW-DF2 too, in cells and meshes of their own, and each method has one cutoff for them and the slab. Atoms count as bonded within 1.22 times the sum of their covalent radii plus 0.1 Å, and hollows of different stacking aren't told apart.", "search": "The learned potential PET-MAD began 18 scans and 40 guesses with the bonds half made, and refined the lowest, which it also tried at 24 other places. Another learned potential climbed from 32 copies of the lowest tops. DFT tried 3 of the lowest paths, and a lower one may exist. Moves between sites and conformers are taken to be faster than the step. One calculator jumped between all these structures, which is the likely cause of any warning on its trajectory's energy.", "known_errors": ["Against 15 barriers of small molecules on Ru, Rh, Ir and NiAl, derived from measurements (three are those of functionals that match molecular beams, one of them RPBE), the mean absolute error was 0.41 eV (46% of the mean size) in rev-vdW-DF2, 0.50 (55%) in r²SCAN+rVV10, 0.35 (39%) in optB88-vdW and 0.16 (18%) in RPBE. On average rev-vdW-DF2 put the 7 from the gas 0.56 eV (77%) too low, the 5 splittings on the surface 0.29 eV (31%) too low and the 3 recombinations 0.28 eV (22%) too high. In rev-vdW-DF2, 29 differences between them of over 0.2 eV (0.87 on average) were 58% off, and 86% had the right sign. So rev-vdW-DF2 missed our pass mark (0.2 eV and 25%, with differences under 50% off and 85% right in sign). RPBE met it. Trends between faces are barely tested. No measured case had a halogen, a precursor or a large ligand, or was on Mo or a silicide.", "In all 26 whole reactions that were checked against tabulated enthalpies (of metal halides, carbonyls and RuO₄), all four methods put the way from the gaseous precursor to the film too far uphill, by a mean 1.6 to 1.9 eV a molecule (47% to 57% of the mean size). Their spread doesn't show this error, and how it's shared among the steps is unknown.", "A random 162 steps were searched again on PET-MAD alone, about three times as hard and from another seed. In rev-vdW-DF2 its top was over 0.1 eV lower (about 14% of a typical barrier) in 24, and that much higher in 11. Only 10 of the lower ones were converged saddles that lead to the products, and those were at most 0.5 eV lower.", "As a test of the program alone, VASP made r²SCAN+rVV10 single points on the same structures for 1099 steps of smaller fragments without spin. Its barriers differed from our DFT code's by a mean 0.004 eV (0.6% of their mean size), and by at most 0.03."], "outcome": "The top is a saddle that was converged on DFT's forces, with a negative curvature along its mode. DFT relaxations from its two sides gave the structures before and after it. Those could stop at 0.05 eV/Å, so either may be a shelf and no true minimum.", "top_above_the_reactants_eV": {"rev-vdW-DF2": 1.14, "r²SCAN+rVV10": 1.2, "optB88-vdW": 1.23, "RPBE": 1.21, "range": "0.09 eV, 8% of their mean size (0.09 eV without RPBE)"}, "top_above_the_free_molecule_eV": {"rev-vdW-DF2": -3.11, "r²SCAN+rVV10": -4.0, "optB88-vdW": -3.01, "RPBE": -0.15, "range": "3.85 eV, 150% of their mean size (0.99 eV without RPBE)", "signs": "agree"}, "reaction_energy_eV": {"rev-vdW-DF2": 0.31, "r²SCAN+rVV10": 0.29, "optB88-vdW": 0.4, "RPBE": 0.28, "range": "0.12 eV, 38% of their mean size (0.11 eV without RPBE)", "signs": "agree"}, "rates": {"about": "By transition-state theory, at kT/h over the highest in free energy of the top and the two sides, with no tunnelling, diffusion or count of equivalent paths. Where two fragments meet, a constant is per site, and is to be multiplied by both coverages. The adsorbate's atoms vibrate harmonically on a rigid slab, with imaginary modes and those under 50 cm⁻¹ raised to that, which understates the entropy of what is loosely bound.", "°C": [200, 300, 400], "forward": {"rev-vdW-DF2_zero_point_change_to_the_top_eV": -0.16, "rev-vdW-DF2_prefactor_over_the_top_at_300_°C_per_s": "1.2e+13", "log10_rate_constant_per_s": {"rev-vdW-DF2": [2.6, 4.5, 5.8], "r²SCAN+rVV10": [2.0, 4.0, 5.4], "optB88-vdW": [1.7, 3.7, 5.2], "RPBE": [1.8, 3.9, 5.3], "range": [0.9, 0.8, 0.6], "range_without_RPBE": [0.9, 0.8, 0.6]}}, "backward": {"rev-vdW-DF2_zero_point_change_to_the_top_eV": 0.0, "rev-vdW-DF2_prefactor_over_the_top_at_300_°C_per_s": "2.0e+12", "log10_rate_constant_per_s": {"rev-vdW-DF2": [3.4, 5.0, 6.1], "r²SCAN+rVV10": [2.6, 4.3, 5.5], "optB88-vdW": [3.4, 5.0, 6.1], "RPBE": [2.4, 4.1, 5.4], "range": [1.0, 0.9, 0.7], "range_without_RPBE": [0.8, 0.7, 0.6]}}, "from_the_gas": {"about": "Of an ideal gas that is trapped at every collision, and then either leaves or takes this step, on 15 sites a nm².", "collisions_per_site_and_s_at_10_Pa": [4200.0, 3800.0, 3500.0], "log10_chance_per_collision": {"rev-vdW-DF2": [0.0, 0.0, 0.0], "r²SCAN+rVV10": [0.0, 0.0, 0.0], "optB88-vdW": [0.0, 0.0, 0.0], "RPBE": [-3.0, -3.5, -3.9], "range": [3.0, 3.5, 3.9], "range_without_RPBE": [0.0, 0.0, 0.0]}}}, "in_rev-vdW-DF2": {"apart": {"Rh(hfac)(CO)2*": "Rh to 4 Rh; C to 1 Rh (×4); O to 1 Rh (×2); C to 2 Rh", "Rh(CF3C(O)CC(CF3)O)(CO)2*": "Rh to 4 Rh; C to 2 Rh (×2); O to 1 Rh; C to 1 Rh (×2); O to 2 Rh", "H*": "H to 2 Rh"}, "along_the_path": {"before": {"eV_against_the_top_on_the_structures_mesh": -0.57, "parting_C8–H9_Å": 1.1, "bonded": "Rh to 4 Rh; C to 1 Rh (×5); O to 1 Rh"}, "top": {"eV_against_the_top_on_the_structures_mesh": 0.0, "parting_C8–H9_Å": 1.62, "bonded": "Rh to 4 Rh; C to 1 Rh (×4); O to 1 Rh; C to 2 Rh; H to 1 Rh"}, "after": {"eV_against_the_top_on_the_structures_mesh": -0.58, "parting_C8–H9_Å": 2.71, "bonded": "Rh to 4 Rh; C to 1 Rh (×4); O to 1 Rh; C to 2 Rh; H to 2 Rh"}}, "at_the_top": {"bonds_to_the_slab_Å": {"Rh1–Rh(s)": [2.69, 2.7, 2.71, 2.79], "C2–Rh(s)": [1.98], "C4–Rh(s)": [1.9], "O6–Rh(s)": [2.05], "C7–Rh(s)": [2.17], "C8–Rh(s)": [2.03, 2.15], "H9–Rh(s)": [1.61], "C10–Rh(s)": [2.35]}, "own_bonds_Å": {"Rh1–C2": 2.01, "C2–O3": 1.18, "Rh1–C4": 2.1, "C4–O5": 1.18, "Rh1–O6": 2.2, "O6–C7": 1.39, "C7–C8": 1.5, "C8–C10": 1.45, "Rh1–O11": 2.03, "C10–O11": 1.3, "C10–C12": 1.54, "C12–F13": 1.34, "C12–F14": 1.36, "C12–F15": 1.35, "C7–C16": 1.54, "C16–F17": 1.36, "C16–F18": 1.36, "C16–F19": 1.35}, "bader_charge_e": -1.01, "bader_charges_e": {"Rh1": 0.6, "C2": 0.85, "O3": -1.07, "C4": 0.84, "O5": -1.06, "O6": -0.94, "C7": 0.47, "C8": -0.18, "C10": 0.69, "O11": -0.99, "C12": 1.75, "F13": -0.61, "F14": -0.65, "F15": -0.63, "C16": 1.75, "F17": -0.61, "F18": -0.64, "F19": -0.63}, "work_function_eV": {"clean": 5.37, "with_it": 5.85}, "d_band_centre_of_the_bonded_atoms_when_clean_eV": -1.69, "largest_move_of_a_slab_atom_Å": 0.25, "wavenumbers_cm-1": "853i 46 50 51 59 64 65 71 82 99 104 135 143 169 194 205 208 223 229 262 278 316 341 371 384 389 395 418 434 450 455 480 501 502 507 538 564 580 608 634 676 720 777 848 970 1020 1064 1068 1088 1104 1113 1173 1241 1293 1821 1843 1885", "structure_Å": "Rh1 0.00 0.00 1.99; C2 -1.28 -1.55 2.09; O3 -1.72 -2.18 2.98; C4 1.66 -1.28 2.03; O5 2.18 -1.54 3.05; O6 1.25 1.82 2.00; C7 0.62 3.05 1.91; C8 -0.87 2.99 1.66; H9 -1.40 4.51 1.72; C10 -1.73 2.14 2.46; O11 -1.28 1.10 3.11; C12 -3.07 2.58 3.08; F13 -2.89 2.75 4.40; F14 -3.56 3.76 2.60; F15 -4.04 1.64 2.92; C16 1.04 3.90 3.12; F17 0.60 3.35 4.27; F18 0.54 5.16 3.06; F19 2.39 4.00 3.20; Rh(s) -1.39 -1.36 0.13; Rh(s) -1.41 1.48 0.23; Rh(s) 1.43 -1.38 0.14; Rh(s) 1.43 1.36 0.01; Rh(s) 1.31 4.02 0.09; Rh(s) -1.38 4.21 0.13"}}, "notes": ["Whatever has over nine atoms other than H is in a wider cell than the rest. Each energy is taken against its own cell's clean slab."], "run_times": ["a search for a fragment's poses with the learned potential PET-MAD (144 atoms): 3,567 s on 16 vCPUs (Intel Xeon).", "a search for a step's saddles with the learned potential PET-MAD (144 atoms): 931 s on 16 vCPUs (AMD EPYC).", "rev-vdW-DF2 search for a saddle and its ends in our DFT code, with the learned potential PET-MAD choosing the steps, 2 runs (144 atoms): 1,596 to 1,906 s each on 16 vCPUs (AMD EPYC).", "rev-vdW-DF2 relaxation of a slab in our DFT code (125 atoms): 209 s on 16 vCPUs (Intel Xeon).", "a run of our DFT code that needed more memory, 2 runs (125 to 144 atoms): 578 to 912 s each on 16 vCPUs (Intel Xeon).", "rev-vdW-DF2 single point on a slab in our DFT code, with a search for lower electronic states, 2 runs (125 to 144 atoms): 600 to 1,073 s each on 32 vCPUs (AMD EPYC, Intel Xeon).", "r²SCAN+rVV10 single point on a slab in our DFT code, with a search for lower electronic states, 2 runs (125 to 144 atoms): 431 to 561 s each on 16 vCPUs (AMD EPYC, Intel Xeon).", "optB88-vdW single point on a slab in our DFT code, with a search for lower electronic states, 2 runs (125 to 144 atoms): 151 to 268 s each on 16 vCPUs (AMD EPYC, Intel Xeon).", "RPBE single point on a slab in our DFT code, with a search for lower electronic states, 2 runs (125 to 144 atoms): 138 to 285 s each on 16 vCPUs (AMD EPYC, Intel Xeon).", "rev-vdW-DF2 single point on a slab in our DFT code, with a search for lower electronic states (125 atoms): 210 s on 16 vCPUs (Intel Xeon).", "searches for saddles and their ends with a learned potential, and not DFT (144 atoms): 13 s on one shared H100.", "rev-vdW-DF2 force constants of an adsorbate by finite differences in our DFT code, 4 runs (144 atoms): 1,442 to 3,856 s each on 16 vCPUs (Intel Xeon)."]}